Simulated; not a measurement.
{"formula": "Co4AlGe3", "space_group": "R3", "property": "electric field gradients and quadrupole couplings", "method": {"name": "r²SCAN", "program": "dft", "known_error": "In our tests on 74 crystals, none a known magnet or with a U, 83 quadrupole couplings lay typically 10% from the measured ones, but small ones can be far off, and in four salts with nearly degenerate d orbitals Fe's Mössbauer splittings were mostly 1.6 to 3 times too large."}, "notes": ["The gradients are for atoms at rest. Vzz is the tensor's principal value of largest size. A coupling is the size of eQVzz/h, for the isotope's tabulated quadrupole moment Q (Stone, IAEA, INDC(NDS)-0833, 2021). A site's number counts its element's sites in the structure's order.", "The gradients are those of the magnetic state, whose order, uneven filling of the orbitals or slight distortion can give a site a gradient or an asymmetry that the structure's symmetry forbids. Where it makes a site's atoms differ, the largest is given. An NQR line leaves out the hyperfine field of that order, which would split it.", "The remaining notes are on the crystal's structure and ground state.", "r²SCAN puts the magnetic metals Cr, Fe and Co too low in energy beside many of their compounds, so one that has been made can seem unstable, most of all where that element is among its competing phases.", "r²SCAN can give a metal moments that are too large, or that the real one lacks, and can choose the wrong order."], "caution": "Some of these results are doubtful; see the notes after them.", "values": {"sites": {"Co1": {"Vzz_1e21_V_per_m2": 3.3, "asymmetry": 0.0, "isotope": "59Co", "quadrupole_coupling_size_MHz": 33.5, "highest_NQR_line_MHz": 7.19}, "Co2": {"Vzz_1e21_V_per_m2": 4.19, "asymmetry": 0.78, "isotope": "59Co", "quadrupole_coupling_size_MHz": 42.5, "highest_NQR_line_MHz": 8.52}, "Al": {"Vzz_1e21_V_per_m2": -1.84, "asymmetry": 0.0, "Vzz_axis": "along c (towards a neighbouring Co)", "isotope": "27Al", "quadrupole_coupling_size_MHz": 6.53, "highest_NQR_line_MHz": 1.96}, "Ge": {"Vzz_1e21_V_per_m2": -7.53, "asymmetry": 0.26, "isotope": "73Ge", "quadrupole_coupling_size_MHz": 35.7, "highest_NQR_line_MHz": 5.92}}}, "structure": {"cell": {"a": 6.46, "c": 8.062}, "sites": [["Co", "3a", 0, 0, 0], ["Co", "9b", 0.0146, 0.2581, 0.477], ["Al", "3a", 0, 0, 0.7009], ["Ge", "9b", 0.0985, 0.7114, 0.9111]], "relaxed_in": "r²SCAN", "starting_structure": "a calculated one, made by putting other elements into a structure from the Materials Project or the Crystallography Open Database and relaxing it with the learned potential PET-OMat"}, "ground_state": {"method": "r²SCAN", "program": "dft", "energy_above_hull_meV_per_atom": 54, "magnetic_order": "ferromagnetic"}, "notes_on_the_results": {"notes": ["By Löwdin's projections, Al's p orbital along the axis of Vzz holds 0.85 electrons, and the two across it 0.75 each on average. These counts move charge from anions to cations, so they compare only between sites with like neighbours, and to about 0.03 electron. In our tests an imbalance of under 0.2 electron followed the gradient poorly.", "At Co1, Co2 and Ge, a coarser mesh of k-points may change the gradient by up to a quarter, or by 0.04 × 10²¹ V/m² where it is small."]}, "run_times": {"this_property": ["r²SCAN single point with electric field gradients, 2 runs (8 atoms, spin-polarised): 2.5 min (2,000 k-points) and 5.5 min (4,394 k-points) on 16 vCPUs (AMD EPYC).", "r²SCAN single point (8 atoms, 896 k-points, spin-polarised): 82 s on 16 vCPUs (AMD EPYC).", "Together these used 2.5 vCPU-hours."]}}